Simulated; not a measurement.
{"formula": "YIrSn3", "space_group": "I4mm", "property": "electric field gradients and quadrupole couplings", "method": {"name": "r²SCAN", "program": "dft", "known_error": "These runs use's own PAW data, which differ from the ground state's."}, "notes": ["The gradients are for atoms at rest. Vzz is the tensor's principal value of largest size. A coupling is the size of eQVzz/h, for the isotope's tabulated quadrupole moment Q (Stone, IAEA, INDC(NDS)-0833, 2021). A site's number counts its element's sites in the structure's order.", "Spin–orbit coupling is left out, which can move the gradients at and beside Ir and Sn. In our tests it moved some heavy elements' by next to nothing, and Bi's in Bi₂Se₃ by over half."], "caution": "Some of these results are doubtful; see the notes after them.", "structure": {"cell": {"a": 4.742, "c": 10.924}, "sites": [["Y", "2a", 0, 0, 0], ["Ir", "2a", 0, 0, 0.324], ["Sn", "2a", 0, 0, 0.5544], ["Sn", "4b", 0, 0.5, 0.2287]], "relaxed_in": "r²SCAN", "starting_structure": "a guess, made by putting other elements into a known structure and scaling its cell"}, "values": {"sites": {"Y": {"Vzz_1e21_V_per_m2": -0.56, "asymmetry": 0.0}, "Ir": {"Vzz_1e21_V_per_m2": -9.19, "asymmetry": 0.0, "Vzz_axis": "along c (towards a neighbouring Sn)", "isotope": "191Ir", "quadrupole_coupling_size_MHz": 181, "highest_NQR_line_MHz": 90.7}, "Sn1": {"Vzz_1e21_V_per_m2": -19.8, "asymmetry": 0.0}, "Sn2": {"Vzz_1e21_V_per_m2": 27.2, "asymmetry": 0.6}}}, "ground_state": {"method": "r²SCAN", "program": "dft", "energy_above_hull_meV_per_atom": 209, "magnetic_order": "none"}, "notes_on_the_results": {"notes": ["By Löwdin's projections in the DFT code, Ir's d orbitals hold 8.26 electrons, and dxy + dx²−y² − (dxz + dyz)/2 − dz² is −0.06, with z along the axis of Vzz. These counts move charge from anions to cations, so they compare only between sites with like neighbours, and to about 0.03 electron. A positive imbalance makes Vzz more positive, but uneven p orbitals, which aren't counted, often outweigh it.", "The gradient at Ir is less sure than the known error says.", "At Y, Sn1 and Sn2, a coarser mesh of k-points may change the gradient by up to a quarter, or by 0.04 × 10²¹ V/m² where it is small."]}, "run_times": {"this_property": ["r²SCAN single point with electric field gradients (5 atoms, 3,200 k-points): 84 s on 4 vCPUs (Intel Xeon).", "r²SCAN single point with electric field gradients on a coarser k-mesh as a check (5 atoms, 1,600 k-points): 28 s on 4 vCPUs (Intel Xeon).", "r²SCAN single point (5 atoms, 864 k-points): 20 s on 4 vCPUs (AMD EPYC).", "Together these used 8.8 vCPU-minutes."]}}